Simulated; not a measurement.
{"formula": "Na3In(PO4)2", "space_group": "C2/m", "property": "Seebeck coefficient against doping and temperature", "of": {"carriers": "holes"}, "method": {"name": "Boltzmann equation at a constant relaxation time, on r²SCAN's bands with spin–orbit coupling", "program": "The DFT code and BoltzTraP2 26.3.1", "known_error": "In our only tests with gaps over 1 eV in r²SCAN, on three oxides and TiCoSb, whose gaps reach 2.2 eV, it fell short of all 14 measured coefficients, typically by a third."}, "notes": ["BoltzTraP2 interpolated the bands from 203 k-points that symmetry leaves distinct, and misses further points near the edges by about 1 meV.", "Each mass is that of one parabolic band with as many holes and the same conductivity or Seebeck coefficient.", "The values without an axis are for grains of all orientations side by side. In so low a symmetry the axes are the conductivity's principal ones, which are found anew at each doping and temperature.", "While one sign of carrier conducts, the coefficient depends on how the relaxation time changes with energy, and not on its length. The second set of values has scattering in proportion to the density of states, which in doped crystals missed measurements by more, nearly always falling short, and sometimes had the wrong sign.", "Doping only moves the Fermi level in the static crystal's bands, which is crude at 10²¹ per cm³. Phonon drag and polarons are left out, and whether the crystal can be so doped or so heated isn't calculated.", "The remaining notes are on the crystal's structure and ground state.", "The gap in r²SCAN is typically 20 to 30% too narrow, by our tests."], "caution": "Some of these results are doubtful; see the notes after them.", "values": {"net_doping_per_cm3": [1e+18, 1e+19, 1e+20, 1e+21], "seebeck_coefficient_microvolt_per_K": {"300 K": [607, 410, 220, 85], "600 K": [709, 511, 316, 140], "900 K": [762, 564, 366, 178]}, "seebeck_coefficient_with_scattering_by_density_of_states_microvolt_per_K": {"300 K": [545, 348, 162, 25], "600 K": [637, 439, 244, 73], "900 K": [693, 494, 298, 112]}, "seebeck_coefficient_by_axis_microvolt_per_K": {"best conducting": {"300 K": [606, 408, 219, 86], "600 K": [710, 512, 317, 143], "900 K": [762, 564, 367, 177]}, "second": {"300 K": [614, 417, 228, 93], "600 K": [716, 518, 323, 142], "900 K": [764, 566, 368, 176]}, "third": {"300 K": [594, 396, 205, 53], "600 K": [683, 485, 290, 118], "900 K": [754, 556, 360, 183]}}, "conductivity_over_relaxation_time_1e18_per_ohm_m_s": {"300 K": [0.012, 0.12, 1.2, 9.8], "600 K": [0.0099, 0.099, 0.97, 8.4], "900 K": [0.0078, 0.078, 0.77, 6.7]}, "conductivity_over_relaxation_time_by_axis_1e18_per_ohm_m_s": {"best conducting": {"300 K": [0.017, 0.17, 1.6, 14], "600 K": [0.014, 0.14, 1.4, 12], "900 K": [0.011, 0.11, 1.1, 9.5]}, "second": {"300 K": [0.014, 0.14, 1.3, 12], "600 K": [0.012, 0.12, 1.2, 11], "900 K": [0.0096, 0.096, 0.95, 8.5]}, "third": {"300 K": [0.0057, 0.056, 0.54, 3.5], "600 K": [0.0039, 0.039, 0.38, 2.8], "900 K": [0.0028, 0.028, 0.27, 2.3]}}, "fermi_level_below_the_valence_band_top_eV": {"300 K": [-0.12, -0.06, 0.01, 0.13], "600 K": [-0.3, -0.18, -0.06, 0.1], "900 K": [-0.51, -0.33, -0.15, 0.05]}, "conductivity_mass_in_electron_masses": {"300 K": [2.3, 2.4, 2.4, 2.9], "600 K": [2.8, 2.8, 2.9, 3.4], "900 K": [3.6, 3.6, 3.7, 4.2]}, "seebeck_mass_in_electron_masses": {"300 K": [2.4, 2.4, 2.5, 3.0], "600 K": [2.7, 2.7, 2.7, 2.8], "900 K": [2.7, 2.7, 2.7, 2.6]}, "highest_power_factor_over_relaxation_time_1e10_W_per_m_K2_s": {"300 K": 7.1, "600 K": 17, "900 K": 21}, "doping_at_that_power_factor_per_cm3": {"300 K": 1e+21, "600 K": 8e+20, "900 K": 1e+21}, "seebeck_coefficient_at_that_power_factor_microvolt_per_K": {"300 K": 85, "600 K": 159, "900 K": 178}, "with_a_coefficient_of_at_least_100_microvolt_per_K": {"highest_power_factor_over_relaxation_time_1e10_W_per_m_K2_s": {"300 K": 7.1}, "doping_at_that_power_factor_per_cm3": {"300 K": 7e+20}, "seebeck_coefficient_at_that_power_factor_microvolt_per_K": {"300 K": 102}}, "gap_of_these_bands_eV": 4.24}, "structure": {"cell": {"a": 8.635, "b": 5.466, "c": 7.023, "beta": 90.14}, "sites": [["Na", "2a", 0, 0, 0], ["Na", "4i", 0.3104, 0, 0.7854], ["In", "2c", 0, 0, 0.5], ["P", "4i", 0.3469, 0, 0.2775], ["O", "4i", 0.2454, 0, 0.4571], ["O", "4i", 0.2493, 0, 0.099], ["O", "8j", 0.0452, 0.2701, 0.7213]], "relaxed_in": "r²SCAN", "starting_structure": "a calculated one from the Materials Project"}, "ground_state": {"method": "r²SCAN", "program": "dft", "energy_above_hull_meV_per_atom": 0, "magnetic_order": "none"}, "notes_on_the_results": {"notes": ["The bands have a gap of 4.24 eV, against a gap of 4.24 eV without spin–orbit coupling.", "Within 0.3 eV of their top, the valence bands have maxima at the zone-boundary point k = (1, 0, 0) (one valley). Here k is in the reciprocal axes of the conventional cell. Valleys with a barrier of under 15 meV between them count as one.", "The highest power factor is sought among the dopings of 10¹⁷ to 10²¹ per cm³ that give the coefficient the carriers' own sign, and leave the Fermi level within 0.5 eV of the gap. At 300 and 900 K it is still rising at one of those limits. At 300 K its coefficient is under 100 μV/K in size, so the carriers' own conduction of heat would leave a poor thermoelectric."]}, "run_times": {"this_property": ["r²SCAN+SOC single point with band energies, 3 runs (14 atoms, 64 k-points): from 17 s (bands at 72 k-points) to 22 s (bands at 125 k-points) on 16 vCPUs (AMD EPYC), summing to 57 s.", "BoltzTraP2, band interpolation and Boltzmann transport (14 atoms, 7 bands, 203 irreducible k-points): 5 s on 4 vCPUs (Intel Xeon).", "BoltzTraP2, band interpolation and search for valleys (14 atoms, 7 bands, 203 irreducible k-points): 3 s on 4 vCPUs (Intel Xeon).", "Together these used 16 vCPU-minutes."]}}